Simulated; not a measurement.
{"formula": "BaLa2O4", "space_group": "Fd-3m", "property": "relaxed structure and formation energy", "method": {"name": "r²SCAN", "program": "dft", "known_error": "On oxides and halides in our tests, it missed measured formation enthalpies by 0.07 eV per atom and volumes by 1% on average. Its competing phases and elements may have used any of our builds. Put on one zero, their energies agreed within 0.13 meV per atom in nine of ten, but about one magnetic run in fifty ended in another state."}, "notes": ["A learned potential took the relaxation's first steps, and DFT finished it. No distortion of lower symmetry was looked for, except any that an order of spins or orbitals brings, so the crystal may be unstable against one.", "The hull is built from a list of measured and predicted phases of these elements, in the same method. Most of those were relaxed by a learned potential and then loosely by DFT, which in a few left the potential's cell as it was.", "The formation energy is relative to bcc Ba, double hcp La and O₂ molecules.", "The relaxed crystal is itself among the listed phases, one from the Materials Project.", "The gap in r²SCAN is typically 20 to 30% too narrow, by our tests."], "structure": {"origin_choice": 2, "cell": {"a": 10.492}, "sites": [["Ba", "8a", 0.125, 0.125, 0.125], ["La", "16d", 0.5, 0.5, 0.5], ["O", "32e", 0.2679, 0.2679, 0.2679]], "relaxed_in": "r²SCAN", "before_relaxation": {"source": "a calculated one from the Materials Project", "space_group": "Fd-3m", "origin_choice": 2, "cell": {"a": 10.5}, "sites": [["Ba", "8a", 0.125, 0.125, 0.125], ["La", "16d", 0.5, 0.5, 0.5], ["O", "32e", 0.2684, 0.2684, 0.2684]]}}, "values": {"formation_energy_eV_per_atom": -3.41, "energy_above_hull_meV_per_atom": 22, "cohesive_energy_eV_per_atom": 6.45, "band_gap_eV": 3.95, "gap_is_direct": true, "least_direct_gap_eV": 3.95, "density_g_per_cm3": 5.51, "volume_Å3_per_atom": 20.62, "magnetic_order": "none", "dimensions_of_bonding": 3, "is_polar": false, "nearest_neighbours_Å": {"La–O": 2.45, "Ba–O": 2.6}, "neighbours": {"Ba": "4 O at 2.60 Å [BaO₄ tetrahedron]", "La": "6 O at 2.45 Å [LaO₆ octahedron, angles 81 to 99°]", "O": "3 La at 2.45 Å and 1 Ba at 2.60 Å"}, "shortest_distances_of_other_pairs_Å": {"La–La": 3.71}, "lowest_mixture_of_other_formulas": [{"formula": "La2O3", "space_group": "P-3m1", "share_of_atoms": 0.714, "formation_energy_eV_per_atom": -3.683, "structure_is_from": "the Materials Project"}, {"formula": "BaO", "space_group": "Fm-3m", "share_of_atoms": 0.286, "formation_energy_eV_per_atom": -2.759, "structure_is_from": "the Materials Project"}], "energy_above_that_mixture_meV_per_atom": 9}, "notes_on_the_results": {"notes": ["Through its 4 O, Ba shares corners with 12 La. Through its 6 O, La shares edges with 6 La, and corners with 6 Ba.", "The crystal lies 22 meV per atom above another structure of this formula, one from the Materials Project in space group Pnma. That structure has a formation energy of −3.432 eV per atom and 17.9 Å³ per atom, and is listed with 28 atoms in its primitive cell. On its own mesh of k-points, that structure's gap is 3.6 eV in r²SCAN. The Materials Project or the COD lists a sample in that space group.", "No moments survive from a start with parallel spins.", "The band gap is direct, at Γ."]}, "run_times": {"relaxation_and_ground_state": ["r²SCAN single point, 2 runs (14 atoms): 6 s (3×3×3 k-mesh, spin-polarised) and 10 s (5×5×5 k-mesh) on 4 vCPUs.", "r²SCAN relaxation (14 atoms, 3×3×3 k-mesh, 4 steps): 7 s on 4 vCPUs (Intel Xeon 6975P-C).", "r²SCAN single point with band energies, 2 runs (14 atoms, 3×3×3 k-mesh): 5 s (bands at 2 k-points) and 11 s (bands at 20 k-points) on 4 vCPUs (Intel Xeon 6975P-C).", "Together these used 2.6 vCPU-minutes."]}}